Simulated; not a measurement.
{"formula": "BaIBr", "space_group": "Pnma", "property": "relaxed structure and formation energy", "method": {"name": "r²SCAN+rVV10", "program": "our DFT code", "known_error": "On compounds with a large volume per atom in our tests, it missed measured formation enthalpies by 0.06 eV per atom and volumes by 1.7% on average. Its competing phases and elements may have used any of our builds. Put on one zero, their energies agreed within 0.13 meV per atom in nine of ten, but about one magnetic run in fifty ended in another state."}, "notes": ["A learned potential took the relaxation's first steps, and DFT finished it. No distortion of lower symmetry was looked for, except any that an order of spins or orbitals brings, so the crystal may be unstable against one.", "The values with spin–orbit coupling rest on a further run, with no atom moved. All the others leave it out. In our tests on six compounds, our DFT code and VASP differed by 0.01 eV per atom on average in the coupling's effect on the formation energy.", "The hull is built from a list of measured and predicted phases of these elements, in the same method. Most of those were relaxed by a learned potential and then loosely by DFT, which in a few left the potential's cell as it was.", "The formation energy is relative to bcc Ba, solid I₂ and solid Br₂.", "Our list of phases has no other structure of this formula, so none was compared.", "The relaxed crystal is itself among the listed phases, one from the Materials Project.", "The gap of a halide in r²SCAN+rVV10 is typically 25 to 35% too narrow, by our tests.", "With spin–orbit coupling a gap in r²SCAN+rVV10 is usually too narrow, so it needn't be nearer the real one than the gap without."], "structure": {"cell": {"a": 8.691, "b": 5.059, "c": 10.067}, "sites": [["Ba", "4c", 0.2298, 0.25, 0.1252], ["I", "4c", 0.4716, 0.25, 0.8303], ["Br", "4c", 0.3561, 0.25, 0.4341]], "relaxed_in": "r²SCAN+rVV10", "before_relaxation": {"source": "a calculated one from the Materials Project", "space_group": "Pnma", "cell": {"a": 8.814, "b": 5.124, "c": 10.192}, "sites": [["Ba", "4c", 0.2288, 0.25, 0.1249], ["I", "4c", 0.4716, 0.25, 0.8318], ["Br", "4c", 0.3565, 0.25, 0.4333]]}}, "values": {"formation_energy_eV_per_atom": -2.372, "energy_above_hull_meV_per_atom": 0, "cohesive_energy_eV_per_atom": 4.09, "band_gap_eV": 3.87, "gap_is_direct": true, "least_direct_gap_eV": 3.87, "density_g_per_cm3": 5.16, "volume_Å3_per_atom": 36.89, "magnetic_order": "none", "formation_energy_with_spin_orbit_eV_per_atom": -2.361, "band_gap_with_spin_orbit_eV": 3.61, "least_direct_gap_with_spin_orbit_eV": 3.61, "dimensions_of_bonding": 3, "is_polar": false, "nearest_neighbours_Å": {"Ba–Br": 3.26, "Ba–I": 3.64}, "neighbours": {"Ba": "4 Br (2 at 3.26 and 2 at 3.30 Å) and 5 I (1 at 3.64, 2 at 3.65 and 2 at 3.71 Å)", "I": "5 Ba (1 at 3.64, 2 at 3.65 and 2 at 3.71 Å)", "Br": "4 Ba (2 at 3.26 and 2 at 3.30 Å)"}, "lowest_mixture_of_other_formulas": [{"formula": "BaBr2", "space_group": "Pnma", "share_of_atoms": 0.5, "formation_energy_eV_per_atom": -2.556, "structure_is_from": "the Materials Project"}, {"formula": "BaI2", "space_group": "Pnma", "share_of_atoms": 0.5, "formation_energy_eV_per_atom": -2.096, "structure_is_from": "the Materials Project"}], "energy_above_that_mixture_meV_per_atom": -46}, "measured": ["Measured: band gap 5.58 eV (measured exciton peak).", "Measured on BaBrI (Pnma): density 5.2 g/cm³ (single crystal, Eu-doped).", "Measured: optical gap 5.3 eV (78 K).", "Measured: optical gap 5.35 eV (exciton peak in VUV luminescence excitation spectrum)."], "notes_on_the_results": {"notes": ["Through its 5 I and 4 Br, Ba shares faces with 4 Ba, edges with 8 Ba, and corners with 4 Ba.", "No moments survive from a start with parallel spins.", "The band gap is direct, at Γ."]}, "run_times": {"relaxation_and_ground_state": ["The learned potential PET-MAD, first guess at the structure, which DFT may not use (12 atoms): 11 s on 4 vCPUs (Intel Xeon).", "Our DFT code, r²SCAN+rVV10 single point (12 atoms, 24 k-points, spin-polarised): 7 s on 16 vCPUs (AMD EPYC).", "Our DFT code, r²SCAN+rVV10 single point (12 atoms, 16 k-points): 6 s on 4 vCPUs (AMD EPYC 9R45).", "Our DFT code, r²SCAN+rVV10 relaxation (12 atoms, 24 k-points, 5 steps): 22 s on 4 vCPUs (Intel Xeon 6975P-C).", "Our DFT code, r²SCAN+rVV10 relaxation (12 atoms, 90 k-points, 2 steps): 7 s on 16 vCPUs (AMD EPYC).", "Our DFT code, r²SCAN+rVV10 single point with band energies, 2 runs (12 atoms, 24 k-points): 7 s (bands at 4 k-points) and 21 s (bands at 46 k-points) on 4 vCPUs (AMD EPYC).", "Our DFT code, r²SCAN+rVV10+SOC single point with band energies, 2 runs (12 atoms, 16 k-points): 10 s (bands at 10 k-points) and 15 s (with a search for the band edges over many further k-points) on 16 vCPUs (AMD EPYC).", "Together these used 15 vCPU-minutes."]}}